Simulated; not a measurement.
{"formula": "Y2MgS4", "space_group": "Fd-3m", "property": "lattice thermal conductivity", "of": {"temperature_K": 300}, "method": {"name": "the phonons' Boltzmann equation with three-phonon, four-phonon and isotope scattering, and wave-like tunnelling between branches, on forces from r²SCAN", "program": "The DFT code, phono3py 4.13 and FourPhonon 1.3, with our own scripts for the force constants", "known_error": "In our test of r²SCAN near 300 K on 44 crystals that are bonded in three dimensions, it lay typically 13% above single crystals' measured values and 50% above polycrystals', and one in ten was off by a factor of 2."}, "notes": ["The crystal is taken as perfectly ordered, and any mixing of its elements on one kind of site, as in a solid solution, would usually lower the conductivity, and greatly if their masses differ widely.", "The conductivity is a mean over directions, for the perfect lattice as it is at 0 K, whether or not that survives to this temperature.", "The force constants were fitted to the forces in 44 randomly displaced supercells, with Born charges found by perturbation theory with r²SCAN.", "The strongest bonds set the cubic forces' share, which says little of a loosely held atom.", "The carriers' medians are weighted by the heat that each mode carries, and that of the free path needn't be the product of the other two. These medians follow whichever modes still carry the heat, so more scattering can raise them.", "Branches are counted from the lowest at each wavevector.", "The phonons' mesh has 729 wavevectors, and a listed mode's share of the heat is that of all its equivalent wavevectors together. The modes nearest Γ also stand for the longer waves that the mesh misses, so their shares, and those of the lowest frequencies, depend on the mesh.", "Tunnelling between branches is in the conductivity, and is left out of the shares of the heat and of the medians.", "Wavevectors q are in the reciprocal axes of the conventional cell.", "The remaining notes are on the crystal's structure and ground state.", "The gap in r²SCAN is typically 20 to 30% too narrow, by our tests."], "values": {"conductivity_W_per_m_K": 8.6, "isotopically_pure_conductivity_W_per_m_K": 8.7, "conductivity_in_100_nm_grains_W_per_m_K": 4.2, "frequency_below_which_heat_is_carried_in_100_nm_grains_cm-1": {"50%": 67, "90%": 187}, "percent_of_heat_by_the_lowest_three_branches_in_100_nm_grains": 57, "lattice_thermal_diffusivity_mm2_per_s": 5.6, "isochoric_heat_capacity_MJ_per_m3_K": 1.53, "heat_carriers": {"median_free_path_nm": 100, "median_speed_km_per_s": 2.7, "median_lifetime_ps": 41, "percent_of_heat_capacity_that_carries_half_the_heat": 0.83}, "frequency_below_which_heat_is_carried_cm-1": {"50%": 46, "90%": 111}, "percent_of_heat_by_frequency_cm-1": {"0 to 20": 7, "20 to 40": 35, "40 to 60": 26, "60 to 80": 11, "80 to 100": 8, "100 to 120": 5, "120 to 140": 1, "140 to 160": 1, "160 to 180": 1, "180 to 200": 1, "over 200": 4}, "percent_of_heat_by_branch": {"1": 24, "2": 30, "3": 21, "4": 3, "5": 2, "6": 9, "7 to 42": 12}, "modes_that_carry_the_most_heat": [{"branch": 3, "at": "q = (1/9, 1/9, 1/9)", "equivalent_wavevectors": 8, "frequency_cm-1": 34, "speed_km_per_s": 5.8, "lifetime_ps": 91, "percent_of_heat": 8.7}, {"branch": 3, "at": "q = (2/9, 0, 0)", "equivalent_wavevectors": 6, "frequency_cm-1": 36, "speed_km_per_s": 5.3, "lifetime_ps": 70, "percent_of_heat": 3.9}, {"branch": 3, "at": "q = (2/9, 2/9, 0)", "equivalent_wavevectors": 12, "frequency_cm-1": 53, "speed_km_per_s": 5.1, "lifetime_ps": 42, "percent_of_heat": 3.6}, {"branch": 1, "at": "q = (2/9, 0, 0)", "equivalent_wavevectors": 6, "frequency_cm-1": 21, "speed_km_per_s": 3.1, "lifetime_ps": 190, "percent_of_heat": 3.5}, {"branch": 2, "at": "q = (2/9, 0, 0)", "equivalent_wavevectors": 6, "frequency_cm-1": 21, "speed_km_per_s": 3.1, "lifetime_ps": 190, "percent_of_heat": 3.5}, {"branch": 1, "at": "q = (1/9, 1/9, 1/9)", "equivalent_wavevectors": 8, "frequency_cm-1": 16, "speed_km_per_s": 2.7, "lifetime_ps": 170, "percent_of_heat": 3.5}, {"branch": 2, "at": "q = (1/9, 1/9, 1/9)", "equivalent_wavevectors": 8, "frequency_cm-1": 16, "speed_km_per_s": 2.7, "lifetime_ps": 170, "percent_of_heat": 3.5}, {"branch": 1, "at": "q = (1/3, 1/9, 1/9)", "equivalent_wavevectors": 24, "frequency_cm-1": 32, "speed_km_per_s": 3.0, "lifetime_ps": 64, "percent_of_heat": 3.4}], "heat_capacity_weighted_anharmonic_linewidth_percent_of_frequency": 1.1, "cubic_forces_at_classical_thermal_displacements_percent_of_harmonic": 19, "four_phonon_percent_of_heat_carrying_phonons_scattering": 7, "tunnelling_percent_of_conductivity": 3}, "structure": {"origin_choice": 2, "cell": {"a": 11.141}, "sites": [["Y", "16c", 0, 0, 0], ["Mg", "8b", 0.375, 0.375, 0.375], ["S", "32e", 0.2456, 0.2456, 0.2456]], "relaxed_in": "r²SCAN", "starting_structure": "a calculated one from the Materials Project"}, "ground_state": {"method": "r²SCAN", "program": "dft", "energy_above_hull_meV_per_atom": 11, "magnetic_order": "none"}, "notes_on_the_results": {"notes": ["The conductivity would be 7% higher without four-phonon scattering, and unchanged in the relaxation-time approximation.", "Our own correction for the longest sound waves, which phono3py's mesh samples poorly, gives 13% of the conductivity.", "The grains' walls are taken to scatter every phonon. The conductivity in grains includes 0.25 W/(m K) of tunnelling, which was calculated again with the walls' scattering added to the modes' widths.", "Tunnelling isn't calculated again for the mean values without four-phonon scattering and with one isotope of each element, but is held at 0.28 W/(m K).", "By the fitted force constants, the lowest optical mode at Γ is 62 cm⁻¹, with 76% of its kinetic energy on Y and 24% on S; and the lowest mode of the waves that double the cell, at L, is 52 cm⁻¹, moving the atoms mostly across the wavevector, with 63% of its kinetic energy on Y and 34% on S. A mode can be low because its atoms are heavy, so these shares needn't show which atom is held most loosely.", "A separate calculation of its harmonic spectrum, by frozen waves, found no imaginary mode at its own wavevectors."]}, "run_times": {"this_property": ["Drawing of randomly displaced supercells: 1 s on 4 vCPUs (Intel Xeon).", "r²SCAN single point, 48 runs: from 7 s (42 atoms, 9 k-points) to 25 s (70 atoms, 12 k-points) on 16 vCPUs (AMD EPYC), summing to 12 min.", "r²SCAN DFPT permittivity and Born charges with their ground state (14 atoms, 4×4×4 k-mesh, further k-points of its own for the field's response): 12 s on 16 vCPUs (AMD EPYC).", "phono3py and FourPhonon, phonon Boltzmann transport with three-phonon scattering and randomly sampled four-phonon processes, after a fit of force constants to given forces (14 atoms, 729 three-phonon q-points): 95 s on 16 vCPUs (Intel Xeon).", "Together these used 3.6 vCPU-hours."]}}